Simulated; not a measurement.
{"formula": "SiP2O7", "space_group": "P2_1/c", "property": "infrared spectrum", "method": {"name": "r²SCAN, from the harmonic vibrations at Γ and the Born charges", "program": "dft", "known_error": "In our tests of r²SCAN on 200 measured infrared and Raman lines of 41 crystals, half of the frequencies were within 1.6% and nine in ten within 7%, soft ones worst, but no intensity was compared with a measurement."}, "notes": ["By symmetry, the optical modes are 30Ag + 30Bg, seen in Raman spectra alone; and 29Au + 28Bu, seen in infrared spectra alone.", "Only a few kinds of bond are examined in naming a mode's motion, so it may also stretch others.", "The lines are at their harmonic, transverse frequencies. Stability away from Γ wasn't calculated. Intensities are areas, averaged over directions and for a mole of the formula as it's written. A relative one has the largest as 100, and is null where symmetry forbids the line. Brackets give the direction of the field that is absorbed. Only the main shares of the kinetic energy are given.", "The remaining notes are on the crystal's structure and ground state.", "The gap in r²SCAN is typically 20 to 30% too narrow, by our tests."], "caution": "Some of these results are doubtful; see the notes after them.", "values": {"infrared_active_lines": 57, "strongest_line_cm-1": 1022, "its_intensity_km_per_mol": 1273, "total_intensity_km_per_mol": 9576, "highest_polar_longitudinal_frequency_cm-1": 1318, "lines": [{"frequency_cm-1": 101, "symmetry": "Bg", "relative_intensity": null, "raman_active": true, "kinetic_energy": "O 63%, P 24%"}, {"frequency_cm-1": 102, "symmetry": "Au (∥ b)", "relative_intensity": 0, "raman_active": false, "kinetic_energy": "O 58%, P 28%", "motion": "shifts P₂O₇ groups"}, {"frequency_cm-1": 104, "symmetry": "Ag", "relative_intensity": null, "raman_active": true, "kinetic_energy": "O 77%"}, {"frequency_cm-1": 112, "symmetry": "Bu (⊥ b)", "relative_intensity": 0, "raman_active": false, "kinetic_energy": "O 60%, P 27%", "motion": "shifts P₂O₇ groups"}, {"frequency_cm-1": 120, "symmetry": "Ag", "relative_intensity": null, "raman_active": true, "kinetic_energy": "O 65%, P 27%", "motion": "shifts P₂O₇ groups"}, {"frequency_cm-1": 127, "symmetry": "Bg", "relative_intensity": null, "raman_active": true, "kinetic_energy": "O 75%, P 20%"}, {"frequency_cm-1": 152, "symmetry": "Ag", "relative_intensity": null, "raman_active": true, "kinetic_energy": "O 63%, P 24%"}, {"frequency_cm-1": 159, "symmetry": "Bg", "relative_intensity": null, "raman_active": true, "kinetic_energy": "O 67%, P 22%"}, {"frequency_cm-1": 169, "symmetry": "Ag", "relative_intensity": null, "raman_active": true, "kinetic_energy": "O 83%, P 16%", "motion": "turns P₂O₇ groups"}, {"frequency_cm-1": 172, "symmetry": "Au (∥ b)", "relative_intensity": 0, "raman_active": false, "kinetic_energy": "O 77%"}, {"frequency_cm-1": 183, "symmetry": "Bg", "relative_intensity": null, "raman_active": true, "kinetic_energy": "O 71%, P 21%"}, {"frequency_cm-1": 186, "symmetry": "Au (∥ b)", "relative_intensity": 0, "raman_active": false, "kinetic_energy": "O 80%", "motion": "bends P₂O₇ groups"}, {"frequency_cm-1": 191, "symmetry": "Au (∥ b)", "relative_intensity": 0, "raman_active": false, "kinetic_energy": "O 86%", "motion": "turns P₂O₇ groups"}, {"frequency_cm-1": 196, "symmetry": "Bu (⊥ b)", "relative_intensity": 0, "raman_active": false, "kinetic_energy": "O 90%"}, {"frequency_cm-1": 207, "symmetry": "Bg", "relative_intensity": null, "raman_active": true, "kinetic_energy": "O 89%", "motion": "turns P₂O₇ groups"}, {"frequency_cm-1": 210, "symmetry": "Ag", "relative_intensity": null, "raman_active": true, "kinetic_energy": "O 92%", "motion": "bends P₂O₇ groups"}, {"frequency_cm-1": 212, "symmetry": "Bu (⊥ b)", "relative_intensity": 0, "raman_active": false, "kinetic_energy": "O 93%", "motion": "bends P₂O₇ groups"}, {"frequency_cm-1": 231, "symmetry": "Bg", "relative_intensity": null, "raman_active": true, "kinetic_energy": "O 93%", "motion": "bends P₂O₇ groups"}, {"frequency_cm-1": 231, "symmetry": "Bu (⊥ b)", "relative_intensity": 0, "raman_active": false, "kinetic_energy": "O 91%", "motion": "bends P₂O₇ groups"}, {"frequency_cm-1": 259, "symmetry": "Ag", "relative_intensity": null, "raman_active": true, "kinetic_energy": "O 84%", "motion": "turns P₂O₇ groups"}, {"frequency_cm-1": 261, "symmetry": "Au (∥ b)", "relative_intensity": 0, "raman_active": false, "kinetic_energy": "O 86%", "motion": "bends P₂O₇ groups"}, {"frequency_cm-1": 265, "symmetry": "Bg", "relative_intensity": null, "raman_active": true, "kinetic_energy": "O 80%, P 17%"}, {"frequency_cm-1": 297, "symmetry": "Ag", "relative_intensity": null, "raman_active": true, "kinetic_energy": "O 61%, P 31%"}, {"frequency_cm-1": 302, "symmetry": "Bu (⊥ b)", "relative_intensity": 0, "raman_active": false, "kinetic_energy": "O 86%", "motion": "bends P₂O₇ groups"}, {"frequency_cm-1": 314, "symmetry": "Au (∥ b)", "relative_intensity": 2, "raman_active": false, "kinetic_energy": "O 84%"}, {"frequency_cm-1": 320, "symmetry": "Au (∥ b)", "relative_intensity": 0, "raman_active": false, "kinetic_energy": "O 95%", "motion": "bends P₂O₇ groups"}, {"frequency_cm-1": 320, "symmetry": "Bg", "relative_intensity": null, "raman_active": true, "kinetic_energy": "O 81%", "motion": "bends P₂O₇ groups"}, {"frequency_cm-1": 329, "symmetry": "Ag", "relative_intensity": null, "raman_active": true, "kinetic_energy": "O 79%", "motion": "bends P₂O₇ groups"}, {"frequency_cm-1": 329, "symmetry": "Bu (⊥ b)", "relative_intensity": 3, "raman_active": false, "kinetic_energy": "O 92%", "motion": "bends P₂O₇ groups"}, {"frequency_cm-1": 345, "symmetry": "Bu (⊥ b)", "relative_intensity": 0, "raman_active": false, "kinetic_energy": "O 85%", "motion": "bends P₂O₇ groups"}, {"frequency_cm-1": 350, "symmetry": "Bg", "relative_intensity": null, "raman_active": true, "kinetic_energy": "O 88%"}, {"frequency_cm-1": 362, "symmetry": "Au (∥ b)", "relative_intensity": 0, "raman_active": false, "kinetic_energy": "O 80%"}, {"frequency_cm-1": 363, "symmetry": "Ag", "relative_intensity": null, "raman_active": true, "kinetic_energy": "O 70%, P 15%"}, {"frequency_cm-1": 370, "symmetry": "Au (∥ b)", "relative_intensity": 0, "raman_active": false, "kinetic_energy": "O 81%, P 17%"}, {"frequency_cm-1": 377, "symmetry": "Bu (⊥ b)", "relative_intensity": 0, "raman_active": false, "kinetic_energy": "O 92%", "motion": "bends P₂O₇ groups"}, {"frequency_cm-1": 378, "symmetry": "Ag", "relative_intensity": null, "raman_active": true, "kinetic_energy": "O 76%, Si 17%"}, {"frequency_cm-1": 391, "symmetry": "Bu (⊥ b)", "relative_intensity": 12, "raman_active": false, "kinetic_energy": "O 82%"}, {"frequency_cm-1": 394, "symmetry": "Au (∥ b)", "relative_intensity": 0, "raman_active": false, "kinetic_energy": "O 95%", "motion": "bends P₂O₇ groups"}, {"frequency_cm-1": 398, "symmetry": "Bg", "relative_intensity": null, "raman_active": true, "kinetic_energy": "O 62%, Si 22%, P 16%", "motion": "bends P₂O₇ groups"}, {"frequency_cm-1": 409, "symmetry": "Bg", "relative_intensity": null, "raman_active": true, "kinetic_energy": "O 71%, P 19%", "motion": "bends P₂O₇ groups"}, {"frequency_cm-1": 414, "symmetry": "Ag", "relative_intensity": null, "raman_active": true, "kinetic_energy": "O 59%, Si 27%"}, {"frequency_cm-1": 423, "symmetry": "Bu (⊥ b)", "relative_intensity": 18, "raman_active": false, "kinetic_energy": "O 84%", "motion": "bends P₂O₇ groups"}, {"frequency_cm-1": 424, "symmetry": "Au (∥ b)", "relative_intensity": 8, "raman_active": false, "kinetic_energy": "O 60%, Si 32%", "motion": "bends P₂O₇ groups"}, {"frequency_cm-1": 427, "symmetry": "Bg", "relative_intensity": null, "raman_active": true, "kinetic_energy": "O 71%, Si 16%", "motion": "bends P₂O₇ groups"}, {"frequency_cm-1": 428, "symmetry": "Ag", "relative_intensity": null, "raman_active": true, "kinetic_energy": "O 71%, Si 19%", "motion": "bends P₂O₇ groups"}, {"frequency_cm-1": 429, "symmetry": "Au (∥ b)", "relative_intensity": 7, "raman_active": false, "kinetic_energy": "O 64%, Si 22%", "motion": "bends P₂O₇ groups"}, {"frequency_cm-1": 434, "symmetry": "Bg", "relative_intensity": null, "raman_active": true, "kinetic_energy": "O 67%, Si 22%", "motion": "bends P₂O₇ groups"}, {"frequency_cm-1": 438, "symmetry": "Ag", "relative_intensity": null, "raman_active": true, "kinetic_energy": "O 85%", "motion": "bends P₂O₇ groups"}, {"frequency_cm-1": 442, "symmetry": "Bu (⊥ b)", "relative_intensity": 17, "raman_active": false, "kinetic_energy": "O 60%, Si 26%", "motion": "bends P₂O₇ groups"}, {"frequency_cm-1": 443, "symmetry": "Ag", "relative_intensity": null, "raman_active": true, "kinetic_energy": "O 81%", "motion": "bends P₂O₇ groups"}, {"frequency_cm-1": 447, "symmetry": "Au (∥ b)", "relative_intensity": 0, "raman_active": false, "kinetic_energy": "O 89%", "motion": "bends P₂O₇ groups"}, {"frequency_cm-1": 456, "symmetry": "Bu (⊥ b)", "relative_intensity": 24, "raman_active": false, "kinetic_energy": "O 65%, Si 18%, P 17%", "motion": "bends P₂O₇ groups"}, {"frequency_cm-1": 470, "symmetry": "Bg", "relative_intensity": null, "raman_active": true, "kinetic_energy": "O 78%, P 18%", "motion": "bends P₂O₇ groups"}, {"frequency_cm-1": 471, "symmetry": "Ag", "relative_intensity": null, "raman_active": true, "kinetic_energy": "O 77%", "motion": "bends P₂O₇ groups"}, {"frequency_cm-1": 474, "symmetry": "Au (∥ b)", "relative_intensity": 6, "raman_active": false, "kinetic_energy": "O 69%, Si 18%", "motion": "bends P₂O₇ groups"}, {"frequency_cm-1": 476, "symmetry": "Ag", "relative_intensity": null, "raman_active": true, "kinetic_energy": "O 75%", "motion": "bends P₂O₇ groups"}, {"frequency_cm-1": 481, "symmetry": "Bu (⊥ b)", "relative_intensity": 44, "raman_active": false, "kinetic_energy": "O 64%, Si 25%", "motion": "bends P₂O₇ groups"}, {"frequency_cm-1": 488, "symmetry": "Au (∥ b)", "relative_intensity": 32, "raman_active": false, "kinetic_energy": "O 77%, P 20%", "motion": "bends P₂O₇ groups"}, {"frequency_cm-1": 490, "symmetry": "Bg", "relative_intensity": null, "raman_active": true, "kinetic_energy": "O 77%, Si 15%", "motion": "bends P₂O₇ groups"}, {"frequency_cm-1": 492, "symmetry": "Bu (⊥ b)", "relative_intensity": 28, "raman_active": false, "kinetic_energy": "O 66%, P 25%", "motion": "bends P₂O₇ groups"}, {"frequency_cm-1": 502, "symmetry": "Bg", "relative_intensity": null, "raman_active": true, "kinetic_energy": "O 75%, P 15%", "motion": "bends P₂O₇ groups"}, {"frequency_cm-1": 503, "symmetry": "Bu (⊥ b)", "relative_intensity": 34, "raman_active": false, "kinetic_energy": "O 76%, Si 20%", "motion": "bends P₂O₇ groups"}, {"frequency_cm-1": 507, "symmetry": "Ag", "relative_intensity": null, "raman_active": true, "kinetic_energy": "O 80%", "motion": "bends P₂O₇ groups"}, {"frequency_cm-1": 510, "symmetry": "Bg", "relative_intensity": null, "raman_active": true, "kinetic_energy": "O 75%, Si 22%", "motion": "bends P₂O₇ groups"}, {"frequency_cm-1": 510, "symmetry": "Au (∥ b)", "relative_intensity": 43, "raman_active": false, "kinetic_energy": "O 60%, Si 32%", "motion": "bends P₂O₇ groups"}, {"frequency_cm-1": 567, "symmetry": "Bg", "relative_intensity": null, "raman_active": true, "kinetic_energy": "O 61%, P 29%", "motion": "bends P₂O₇ groups"}, {"frequency_cm-1": 571, "symmetry": "Bu (⊥ b)", "relative_intensity": 2, "raman_active": false, "kinetic_energy": "O 51%, Si 30%, P 19%", "motion": "bends P₂O₇ groups"}, {"frequency_cm-1": 572, "symmetry": "Au (∥ b)", "relative_intensity": 8, "raman_active": false, "kinetic_energy": "Si 40%, O 40%, P 20%"}, {"frequency_cm-1": 582, "symmetry": "Ag", "relative_intensity": null, "raman_active": true, "kinetic_energy": "O 72%, P 24%", "motion": "bends P₂O₇ groups"}, {"frequency_cm-1": 585, "symmetry": "Au (∥ b)", "relative_intensity": 2, "raman_active": false, "kinetic_energy": "O 70%, P 25%", "motion": "bends P₂O₇ groups"}, {"frequency_cm-1": 586, "symmetry": "Bu (⊥ b)", "relative_intensity": 0, "raman_active": false, "kinetic_energy": "O 46%, P 29%, Si 25%", "motion": "bends P₂O₇ groups"}, {"frequency_cm-1": 588, "symmetry": "Ag", "relative_intensity": null, "raman_active": true, "kinetic_energy": "O 65%, P 22%", "motion": "bends P₂O₇ groups"}, {"frequency_cm-1": 614, "symmetry": "Ag", "relative_intensity": null, "raman_active": true, "kinetic_energy": "Si 42%, O 40%, P 18%", "motion": "stretches Si–O"}, {"frequency_cm-1": 622, "symmetry": "Bg", "relative_intensity": null, "raman_active": true, "kinetic_energy": "O 67%, P 24%", "motion": "bends P₂O₇ groups"}, {"frequency_cm-1": 630, "symmetry": "Bu (⊥ b)", "relative_intensity": 0, "raman_active": false, "kinetic_energy": "O 60%, P 26%", "motion": "bends P₂O₇ groups"}, {"frequency_cm-1": 650, "symmetry": "Au (∥ b)", "relative_intensity": 8, "raman_active": false, "kinetic_energy": "O 54%, P 29%, Si 17%", "motion": "bends P₂O₇ groups"}, {"frequency_cm-1": 666, "symmetry": "Bg", "relative_intensity": null, "raman_active": true, "kinetic_energy": "Si 42%, O 38%, P 20%", "motion": "stretches Si–O"}, {"frequency_cm-1": 669, "symmetry": "Au (∥ b)", "relative_intensity": 0, "raman_active": false, "kinetic_energy": "O 44%, Si 29%, P 27%", "motion": "bends P₂O₇ groups"}, {"frequency_cm-1": 673, "symmetry": "Bu (⊥ b)", "relative_intensity": 10, "raman_active": false, "kinetic_energy": "O 50%, P 25%, Si 25%", "motion": "bends P₂O₇ groups"}, {"frequency_cm-1": 675, "symmetry": "Bg", "relative_intensity": null, "raman_active": true, "kinetic_energy": "O 53%, Si 25%, P 21%", "motion": "bends P₂O₇ groups"}, {"frequency_cm-1": 692, "symmetry": "Ag", "relative_intensity": null, "raman_active": true, "kinetic_energy": "O 48%, Si 30%, P 22%", "motion": "bends P₂O₇ groups"}, {"frequency_cm-1": 703, "symmetry": "Bu (⊥ b)", "relative_intensity": 10, "raman_active": false, "kinetic_energy": "O 41%, P 30%, Si 29%", "motion": "bends P₂O₇ groups"}, {"frequency_cm-1": 703, "symmetry": "Au (∥ b)", "relative_intensity": 0, "raman_active": false, "kinetic_energy": "O 43%, P 30%, Si 27%", "motion": "bends P₂O₇ groups"}, {"frequency_cm-1": 714, "symmetry": "Bg", "relative_intensity": null, "raman_active": true, "kinetic_energy": "O 48%, Si 33%, P 19%", "motion": "bends P₂O₇ groups"}, {"frequency_cm-1": 718, "symmetry": "Ag", "relative_intensity": null, "raman_active": true, "kinetic_energy": "O 39%, P 37%, Si 24%", "motion": "stretches Si–O"}, {"frequency_cm-1": 731, "symmetry": "Bu (⊥ b)", "relative_intensity": 6, "raman_active": false, "kinetic_energy": "P 59%, O 39%", "motion": "stretches P–O symmetrically"}, {"frequency_cm-1": 757, "symmetry": "Bg", "relative_intensity": null, "raman_active": true, "kinetic_energy": "P 60%, O 39%", "motion": "stretches P–O symmetrically"}, {"frequency_cm-1": 760, "symmetry": "Au (∥ b)", "relative_intensity": 0, "raman_active": false, "kinetic_energy": "P 47%, O 40%", "motion": "stretches P–O symmetrically"}, {"frequency_cm-1": 766, "symmetry": "Ag", "relative_intensity": null, "raman_active": true, "kinetic_energy": "O 47%, P 46%", "motion": "stretches P–O symmetrically"}, {"frequency_cm-1": 1013, "symmetry": "Bu (⊥ b)", "relative_intensity": 28, "raman_active": false, "kinetic_energy": "O 81%, P 19%", "motion": "stretches P–O"}, {"frequency_cm-1": 1015, "symmetry": "Ag", "relative_intensity": null, "raman_active": true, "kinetic_energy": "O 79%, P 20%", "motion": "stretches P–O"}, {"frequency_cm-1": 1020, "symmetry": "Bg", "relative_intensity": null, "raman_active": true, "kinetic_energy": "O 77%, P 22%", "motion": "stretches P–O"}, {"frequency_cm-1": 1022, "symmetry": "Au (∥ b)", "relative_intensity": 100, "raman_active": false, "kinetic_energy": "O 80%, P 20%", "motion": "stretches P–O"}, {"frequency_cm-1": 1094, "symmetry": "Ag", "relative_intensity": null, "raman_active": true, "kinetic_energy": "O 63%, P 37%", "motion": "stretches P–O antisymmetrically"}, {"frequency_cm-1": 1097, "symmetry": "Au (∥ b)", "relative_intensity": 4, "raman_active": false, "kinetic_energy": "O 63%, P 37%", "motion": "stretches P–O antisymmetrically"}, {"frequency_cm-1": 1098, "symmetry": "Bu (⊥ b)", "relative_intensity": 11, "raman_active": false, "kinetic_energy": "O 64%, P 36%", "motion": "stretches P–O antisymmetrically"}, {"frequency_cm-1": 1099, "symmetry": "Bg", "relative_intensity": null, "raman_active": true, "kinetic_energy": "O 62%, P 38%", "motion": "stretches P–O antisymmetrically"}, {"frequency_cm-1": 1112, "symmetry": "Ag", "relative_intensity": null, "raman_active": true, "kinetic_energy": "O 70%, P 29%", "motion": "stretches P–O antisymmetrically"}, {"frequency_cm-1": 1119, "symmetry": "Bg", "relative_intensity": null, "raman_active": true, "kinetic_energy": "O 84%", "motion": "stretches P–O"}, {"frequency_cm-1": 1123, "symmetry": "Au (∥ b)", "relative_intensity": 3, "raman_active": false, "kinetic_energy": "O 87%", "motion": "stretches P–O"}, {"frequency_cm-1": 1125, "symmetry": "Bu (⊥ b)", "relative_intensity": 26, "raman_active": false, "kinetic_energy": "O 84%", "motion": "stretches P–O"}, {"frequency_cm-1": 1132, "symmetry": "Bu (⊥ b)", "relative_intensity": 41, "raman_active": false, "kinetic_energy": "O 79%, P 21%", "motion": "stretches P–O"}, {"frequency_cm-1": 1134, "symmetry": "Ag", "relative_intensity": null, "raman_active": true, "kinetic_energy": "O 74%, P 25%", "motion": "stretches P–O antisymmetrically"}, {"frequency_cm-1": 1143, "symmetry": "Au (∥ b)", "relative_intensity": 15, "raman_active": false, "kinetic_energy": "O 62%, P 37%", "motion": "stretches P–O antisymmetrically"}, {"frequency_cm-1": 1155, "symmetry": "Au (∥ b)", "relative_intensity": 17, "raman_active": false, "kinetic_energy": "O 79%, P 21%", "motion": "stretches P–O"}, {"frequency_cm-1": 1160, "symmetry": "Bg", "relative_intensity": null, "raman_active": true, "kinetic_energy": "O 64%, P 35%", "motion": "stretches P–O antisymmetrically"}, {"frequency_cm-1": 1170, "symmetry": "Bu (⊥ b)", "relative_intensity": 82, "raman_active": false, "kinetic_energy": "O 74%, P 25%", "motion": "stretches P–O antisymmetrically"}, {"frequency_cm-1": 1171, "symmetry": "Bg", "relative_intensity": null, "raman_active": true, "kinetic_energy": "O 75%, P 24%", "motion": "stretches P–O"}, {"frequency_cm-1": 1171, "symmetry": "Ag", "relative_intensity": null, "raman_active": true, "kinetic_energy": "O 70%, P 29%", "motion": "stretches P–O antisymmetrically"}, {"frequency_cm-1": 1181, "symmetry": "Bg", "relative_intensity": null, "raman_active": true, "kinetic_energy": "O 81%, P 18%", "motion": "stretches P–O"}, {"frequency_cm-1": 1183, "symmetry": "Bu (⊥ b)", "relative_intensity": 88, "raman_active": false, "kinetic_energy": "O 69%, P 31%", "motion": "stretches P–O antisymmetrically"}, {"frequency_cm-1": 1183, "symmetry": "Ag", "relative_intensity": null, "raman_active": true, "kinetic_energy": "O 75%, P 24%", "motion": "stretches P–O"}, {"frequency_cm-1": 1199, "symmetry": "Au (∥ b)", "relative_intensity": 8, "raman_active": false, "kinetic_energy": "O 78%, P 21%", "motion": "stretches P–O"}, {"frequency_cm-1": 1209, "symmetry": "Ag", "relative_intensity": null, "raman_active": true, "kinetic_energy": "O 77%, P 22%", "motion": "stretches P–O"}, {"frequency_cm-1": 1301, "symmetry": "Bg", "relative_intensity": null, "raman_active": true, "kinetic_energy": "O 66%, P 34%", "motion": "stretches P–O antisymmetrically"}, {"frequency_cm-1": 1307, "symmetry": "Bu (⊥ b)", "relative_intensity": 1, "raman_active": false, "kinetic_energy": "O 68%, P 32%", "motion": "stretches P–O antisymmetrically"}, {"frequency_cm-1": 1313, "symmetry": "Au (∥ b)", "relative_intensity": 0, "raman_active": false, "kinetic_energy": "O 65%, P 35%", "motion": "stretches P–O antisymmetrically"}]}, "structure": {"cell": {"a": 4.743, "b": 6.336, "c": 14.761, "beta": 90.08}, "sites": [["Si", "4e", 0.2501, 0.0827, 0.1352], ["P", "4e", 0.2544, 0.1912, 0.9274], ["P", "4e", 0.2616, 0.6057, 0.8316], ["O", "4e", 0.048, 0.7415, 0.3685], ["O", "4e", 0.0506, 0.634, 0.5913], ["O", "4e", 0.1631, 0.0071, 0.2472], ["O", "4e", 0.2879, 0.0634, 0.4107], ["O", "4e", 0.339, 0.1678, 0.0253], ["O", "4e", 0.4509, 0.2049, 0.6796], ["O", "4e", 0.4552, 0.0821, 0.863]], "relaxed_in": "r²SCAN", "starting_structure": "a measured one from the Crystallography Open Database"}, "ground_state": {"method": "r²SCAN", "program": "dft", "energy_above_hull_meV_per_atom": 0, "magnetic_order": "none"}, "notes_on_the_results": {"notes": ["The second strongest line, at 1183 cm⁻¹, is 88% as strong as the strongest, so a small error could make them change places.", "The Born charges, as means over directions and each element's atoms, are 4.38 for Si, 3.81 for P and −1.71 for O. A line's dipole needn't follow from the mean Born charges, since their principal values run from −3.45 to −0.84 for O."]}, "run_times": {"this_property": ["r²SCAN DFPT Γ-point phonons, permittivity and Born charges with their ground state (40 atoms, 24 k-points, further k-points of its own for the field's response): 1.9 min on 16 vCPUs (Intel Xeon)."]}}